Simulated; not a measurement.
{"formula": "ScCrTe4", "space_group": "Imma", "property": "relaxed structure and formation energy", "method": {"name": "r²SCAN+rVV10", "program": "dft"}, "notes": ["The values with spin–orbit coupling rest on a further run, with no atom moved and the spins started along c. All the others leave it out.", "The hull is built from a list of measured and predicted phases of these elements, in the same method. Most of those were relaxed by a learned potential and then loosely by DFT, which in a few left the potential's cell as it was.", "In our tests the cohesive energies of 22 transition metals missed by 0.4 eV per atom on average, and a compound carries its elements' errors in proportion.", "The states at the Fermi level are averaged over about 0.1 eV.", "A label such as Te1 counts that element's sites, in the structure's order.", "Our list of phases has no other structure of this formula, so none was compared.", "r²SCAN+rVV10 can give a metal moments that are too large, or that the real one lacks, and can choose the wrong order."], "caution": "Some of these results are doubtful; see the notes after them.", "structure": {"cell": {"a": 8.176, "b": 8.669, "c": 9.616}, "sites": [["Sc", "4a", 0, 0, 0], ["Cr", "4c", 0.25, 0.25, 0.25], ["Te", "8h", 0, 0.0458, 0.2935], ["Te", "8i", 0.2274, 0.25, 0.9655]], "relaxed_in": "r²SCAN+rVV10", "before_relaxation": {"source": "a calculated one from the Alexandria database", "space_group": "Imma", "cell": {"a": 8.16, "b": 8.662, "c": 9.693}, "sites": [["Sc", "4a", 0, 0, 0], ["Cr", "4c", 0.25, 0.25, 0.25], ["Te", "8h", 0, 0.0439, 0.2923], ["Te", "8i", 0.2318, 0.25, 0.9681]]}}, "values": {"formation_energy_eV_per_atom": -0.669, "energy_above_hull_meV_per_atom": 124, "cohesive_energy_eV_per_atom": 3.66, "band_gap_eV": 0.0, "states_at_fermi_level_per_eV_per_atom": 0.36, "unenhanced_sommerfeld_coefficient_mJ_per_K2_per_mol_of_atoms": 0.85, "density_g_per_cm3": 5.92, "volume_Å3_per_atom": 28.4, "magnetic_order": "antiferromagnetic", "kind_of_order_is_decided_in_this_method": false, "net_moment_μB_per_formula_unit": 0.0, "formation_energy_with_spin_orbit_eV_per_atom": -0.672, "band_gap_with_spin_orbit_eV": 0.0, "states_at_fermi_level_with_spin_orbit_per_eV_per_atom": 0.37, "dimensions_of_bonding": 3, "is_polar": false, "nearest_neighbours_Å": {"Cr–Te": 2.74, "Sc–Te": 2.85}, "neighbours": {"Sc": "6 Te (2 at 2.85 and 4 at 2.87 Å) [ScTe₆ octahedron, angles 81 to 99°]", "Cr": "6 Te at 2.74 Å [CrTe₆ octahedron, angles 81 to 99°]", "Te1": "2 Cr at 2.74 Å and 1 Sc at 2.85 Å", "Te2": "1 Cr at 2.74 Å and 2 Sc at 2.87 Å"}, "shortest_distances_of_other_pairs_Å": {"Sc–Cr": 3.83}, "lowest_mixture_of_other_formulas": [{"formula": "Cr5Te8", "space_group": "C2/m", "share_of_atoms": 0.433, "formation_energy_eV_per_atom": -0.442, "structure_is_from": "the Materials Project"}, {"formula": "Sc2Te3", "space_group": "Fddd", "share_of_atoms": 0.417, "formation_energy_eV_per_atom": -1.442, "structure_is_from": "the Materials Project"}, {"formula": "Te", "share_of_atoms": 0.15}], "energy_above_that_mixture_meV_per_atom": 124}, "notes_on_the_results": {"notes": ["DFT reaches this structure both by itself and after a learned potential has taken the relaxation's first steps. No distortion of lower symmetry was looked for, except any that an order of spins or orbitals brings, so the crystal may be unstable against one.", "Through its 6 Te, Sc shares edges with 2 Sc and 4 Cr. Through its 6 Te, Cr shares edges with 4 Sc and 2 Cr.", "The formation energy is relative to hcp Sc (ferromagnetic in r²SCAN+rVV10, unlike the real metal; the moments lower that metal by about 40 meV per Sc atom), antiferromagnetic bcc Cr and trigonal Te.", "The magnetic order is undecided, since the lowest states are too close to rank with confidence."], "on_the_method": {"known_error": "On compounds with a large volume per atom in our tests, it missed measured formation enthalpies by 0.06 eV per atom and volumes by 1.7% on average. Its competing phases and elements may have used any of our builds. Put on one zero, their energies agreed within 0.13 meV per atom in nine of ten, but about one magnetic run in fifty ended in another state."}}, "run_times": {"relaxation_and_ground_state": ["The learned potential PET-OMat, first guess at the structure, which DFT may not use (12 atoms): 8 s on 4 vCPUs (AMD EPYC).", "r²SCAN+rVV10 single point, 3 runs (12 atoms): from 14 s (5×5×5 k-mesh, light settings) to 20 s (3×3×3 k-mesh, spin-polarised) on 4 vCPUs (Intel Xeon), summing to 53 s.", "r²SCAN+rVV10 single point, 37 runs (spin-polarised): from 6 s (12 atoms, 5×5×5 k-mesh, light settings) to 2.0 min (24 atoms, 144 k-points) on 16 vCPUs, summing to 27 min.", "r²SCAN+rVV10 relaxation, 7 runs (spin-polarised): from 12 s (12 atoms, 4×4×4 k-mesh, 4 steps) to 2.6 min (24 atoms, 64 k-points, 12 steps) on 16 vCPUs, summing to 7.2 min.", "r²SCAN+rVV10 single point with band energies (24 atoms, 144 k-points, bands at 93 k-points, spin-polarised): 3.1 min on 16 vCPUs (Intel Xeon).", "r²SCAN+rVV10 single point with density of states (24 atoms, 36 k-points, 288-point k-mesh for the density of states, spin-polarised): 97 s on 16 vCPUs (Intel Xeon).", "r²SCAN+rVV10+SOC single point with density of states (24 atoms, 36 k-points, 288-point k-mesh for the density of states): 6.6 min on 16 vCPUs (Intel Xeon).", "Together these used 12 vCPU-hours."]}}